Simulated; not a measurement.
{"formula": "Ga3AlO6", "space_group": "P-1", "property": "point defect", "of": {"defect": "interstitial Ga"}, "method": {"name": "r²SCAN supercell at one k-point, searched from several starting structures in PBEsol, corrected for its size, and set against HSE06's band edges", "program": "VASP 6.6.1, with our DFT code for the band edges and the permittivity, and pydefect 0.10.1 for the correction", "known_error": "This sort of defect wasn't checked systematically, but donors' levels deeper than 0.1 eV were 0.4 eV from measured ones on average, and anion vacancies' 0.6 eV; formation energies were 0.5 eV off for Schottky and Frenkel pairs, nearly all in halides, and a like calculation of neutral oxygen vacancies was 0.8 eV off."}, "notes": ["Charges from +3 to +1 were calculated, in a supercell of 100 atoms whose images lie 10.4 Å apart. There, at one mean-value k-point, away from Γ, VASP relaxed nine defect structures with PBEsol, and then, with r²SCAN, the best at each charge that the defect held. A relaxation stops, often at its first step in the second functional, once it is predicted to gain under 4 meV more in the first or 8 meV in the second, and that gain is counted. One that runs out of steps may have up to 50 meV left. The size correction (after Kumagai and Oba) uses a static permittivity of 9.2 to 11.9 by axis.", "The remaining notes are on the crystal's structure and ground state.", "The gap in r²SCAN is typically 20 to 30% too narrow, by our tests."], "caution": "Some of these results are doubtful; see the notes after them.", "values": {"host_band_gap_eV": 4.63, "stable_charges": null, "transition_levels": [{"charges": "+3/+2", "above_valence_band_eV": null, "below_conduction_band_eV": null}, {"charges": "+2/+1", "above_valence_band_eV": null, "below_conduction_band_eV": null}, {"charges": "+1/0", "above_valence_band_eV": 4.59, "below_conduction_band_eV": 0.04, "kind": "shallow donor"}], "formation_energy_with_fermi_level_at_valence_band_top_eV": {"+3": -4.97, "+2": null, "+1": 2.19, "0": 6.78}, "formation_energy_with_fermi_level_in_mid_gap_eV": null, "growth_for_these_energies": {"favours_the_defect": "most", "chemical_potentials_from_elements_at_0_K_eV": {"Ga": -0.18}, "in_equilibrium_with": ["solid Al₂O₃ from the Materials Project", "solid GaO from our own calculations"]}, "opposite_growth": {"chemical_potentials_from_elements_at_0_K_eV": {"Ga": -3.57}, "in_equilibrium_with": ["O₂ gas at 1000 K and 1 bar", "solid Al₂O₃ from the Materials Project"], "adds_to_formation_energy_eV": 3.39}, "unpaired_electrons": {"+3": 0, "+2": 1, "+1": 0}}, "structure": {"cell": {"a": 6.001, "b": 6.244, "c": 6.498, "alpha": 71.31, "beta": 62.51, "gamma": 76.06}, "sites": [["Ga", "2i", 0.0764, 0.3186, 0.1892], ["Ga", "2i", 0.1054, 0.1787, 0.7049], ["Ga", "2i", 0.401, 0.8149, 0.2957], ["Al", "2i", 0.4206, 0.6808, 0.8207], ["O", "2i", 0.0618, 0.6551, 0.0613], ["O", "2i", 0.1294, 0.9929, 0.248], ["O", "2i", 0.2335, 0.3286, 0.3884], ["O", "2i", 0.2851, 0.6709, 0.6145], ["O", "2i", 0.3706, 0.998, 0.7633], ["O", "2i", 0.4497, 0.352, 0.9365]], "relaxed_in": "r²SCAN", "starting_structure": "an ordered model of a disordered alloy, made by putting other elements into a structure from the Materials Project or the Crystallography Open Database and relaxing it with the learned potential PET-OMat"}, "ground_state": {"method": "r²SCAN", "program": "our DFT code", "energy_above_hull_meV_per_atom": 3, "magnetic_order": "none"}, "notes_on_the_results": {"notes": ["Aligned by the mean electrostatic potential, HSE06's valence-band top lies 0.87 eV below r²SCAN's, and its conduction-band bottom 0.30 eV above r²SCAN's, whose gap is 3.46 eV with the supercell's settings. Unless it is said below, a deep level stays put while those edges move, so its depth changes by that edge's shift.", "The charges' crossing (+3/+1) lies 3.58 eV above the valence-band top. The level (+1/0) is shallow: no supercell had that charge, and a hydrogen-like model with a calculated band mass of 0.31 free-electron masses binds it by roughly 0.039 eV.", "At a charge of +3, it has 4 O at 1.80 to 2.00 Å, and one Ga atom has moved 1.6 Å away from it. At a charge of +1, it has 3 O at 1.81 to 2.10 Å, and one Ga atom has moved 1.4 Å away from it. At a charge of +2 the defect has the localised electron. 35% of its orbital is on one Ga, with 37% in all on five O and 8% on another Ga nearby. The first Ga's 5 bonds to O, of 1.80 to 2.24 Å, change by between −0.01 and +0.53 Å. The Ga moves 0.32 Å relative to those neighbours.", "These energies put the crystal 3 meV per atom above its competing phases of other formulas, which is within the functional's error, so it is taken as level with them, which narrows the chemical potentials' range or fixes them. From its element at 0 K, whatever else that would form, it costs 0.18 eV less.", "The following capture's numbers are only for information, and aren't settled, since the energy of one of its two charges isn't. At a charge of +2 the defect can capture a hole from the valence-band top, which frees 3.22 eV. The atoms then move, by 5.6 amu^½ Å in mass-weighted distance, and give 1.70 eV to phonons, so the emission peaks at 1.53 eV. Of that relaxation, 0.47 eV is the correction for the cell's size, mostly for the ions' polarisation beyond it. The motion and its forces are only those within the cell. By the forces that set off that motion, the phonons' mean energy is 61 meV, and so the Huang–Rhys factor is 28. That makes the band 0.76 eV wide at half its height in the cold, and 0.83 eV at 300 K. The two states' parabolas cross 0.34 eV up, which is the classical barrier to capture without light. Any error in HSE06's gap passes into these energies.", "No run was made at a charge of 0, so a deeper state there isn't ruled out. No run was made at a negative charge, since the search stops where PBEsol shows no level of the defect's own for more electrons, so such a state isn't ruled out.", "At a charge of +2 the electron is loosely trapped. In our tests such ones came out up to 1.1 eV deeper than in HSE06, so that charge's energy and levels aren't settled. That charge may be the lowest in mid-gap, so the energy there isn't settled.", "These numbers aren't settled, and are only for information. The charges that came out stable are +3, +2, +1 and 0. With the Fermi level at the valence-band top, the formation energy came out at −1.75 eV at a charge of +2. A localised carrier's energy is from an orbital of the distorted cell without it, and moves with its band edge from r²SCAN to HSE06. Counted from the valence-band top, the runs put the level (+3/+2) at 3.22 eV and the level (+2/+1) at 3.94 eV. In mid-gap the formation energy came out at 1.97 eV.", "O₂ is taken as no richer than at 1000 K and 1 bar, and all else is at 0 K. With the Fermi level less than 1.66 eV above the valence-band top its energy is below zero, so it would form until it had pushed the Fermi level back.", "The size correction reaches 1.9 eV, so the energy at a charge of +3 is less sure. Only its likeliest places were calculated, so a lower one may have been missed. Only the nearest neighbours are listed, so longer bonds may be left out. HSE06 often makes so wide a gap too narrow, by a few tenths of an eV or, in the widest, by over 2 eV, so levels may lie further from one edge or both than is given, and one just inside the true gap may be missed. The edges' error also passes into the formation energies of charged states, and of those with a shallow or localised carrier."]}, "run_times": {"this_property": ["Our DFT code, r²SCAN single point (20 atoms, 48 k-points): 13 s on 4 vCPUs (AMD EPYC).", "Our DFT code, HSE06 single point with band energies (20 atoms, 3×3×3 k-mesh, bands at 2 k-points): 47 s on 16 vCPUs (AMD EPYC).", "Our DFT code, r²SCAN single point with band energies (20 atoms, 100 k-points, bands at 4 k-points): 10 s on 16 vCPUs (AMD EPYC).", "Our DFT code, r²SCAN DFPT Γ-point phonons, permittivity and Born charges with their ground state (20 atoms, 48 k-points, further k-points of its own for the field's response): 53 s on 16 vCPUs (AMD EPYC).", "pydefect, finite-size charge corrections, 17 runs: 2 to 9 s each on 4 vCPUs, summing to 57 s.", "Its runs, timed or not, include those on the perfect crystal, and any on an element, but not those behind its hull of competing phases."]}}